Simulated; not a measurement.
{"material": "amorphous SiO₂/largely crystalline HfO₂ with an oxide layer of 75% Mo and 25% Gd", "family": "dipole layers between amorphous silica and largely crystalline hafnia", "design": {"dopant": "Mo", "codopant": "Gd", "share": 25}, "added_cations_1e14_per_cm2": {"Gd": 1.81, "Mo": 5.44}, "method": "Learned potentials made this structure. NEP89 quenched the two films, and PET-MAD relaxed them, and then, with every mass set to 25 u, melted the middle of the stack at 5000 K, held it at 3200 K for 4.5 ps, cooled it to 1400 K in 9 ps and then to 100 K, and relaxed it. r²SCAN in VASP at 420 eV (PAW, Γ point, dipole correction) then relaxed it for up to 12 steps, towards 0.12 eV/Å. Atoms tagged 0 stayed where the potentials put them, and those tagged 2 moved as one body. A threshold shift is the vacuum step of a blank, which is the same stack with a layer of HfO₂, less this stack's. The learned potential is poor for open 4f shells, so it melted Y in place of Gd, and only the DFT relaxation tells the two apart. There Gd is trivalent, with its 4f electrons held in the core, so their levels are left out of the gap. Our DFT code has no PAW file of Eu, Gd or Yb with 4f in the core, so VASP calculated these cells. The undoped ones are our DFT code's.", "check_against_measurements": "This method missed its check: for six elements, differences between mean shifts were 0.32 V off, where 0.25 was allowed and predicting no change gives 0.44. That supports a large change's direction, and not its size. The other quantities are unchecked. Measured with Gd alone, in other stacks: about −0.35 V from a cap of unknown dose, though +0.11 V without the gate's silicon overlayer (Caraveo-Frescas et al., Applied Physics Letters, 2012). No measured shift was compared for Mo.", "limits": "There is no silicon channel, gate metal or fixed charge, and the layer was put at the interface by hand. The potentials have no explicit long-range electrostatics. PET-MAD's energies favour large dipoles more than r²SCAN's do, so it probably exaggerates differences between layers. The slab's free faces can set its gap. The melt's height is fixed by an assumed volume for each oxide, which the added thickness mostly repeats.", "note": "This is one small glass. Its step scatters from glass to glass by 0.6 to 1.2 V, depending on the layer, so only the mean of many is a prediction. A state's shares are of its weight inside VASP's PAW spheres, and another division would give other shares.", "zero_of_the_shifts": "The blank only adds HfO₂ to HfO₂, which should shift nothing, yet its vacuum step lies 0.26 ± 0.05 V from that of the stack with no layer, for an unknown cause. So the zero of these shifts is unsure by about that much, and those from the blank were mostly more negative than the measured ones.", "threshold_shift_of_all_cells_V": {"mean": -0.372, "standard_error": 0.076, "cells": 127, "mean_from_the_stack_with_no_layer": -0.111}, "r2SCAN": {"vacuum_step_hafnia_less_silica_eV": -1.018, "slab_gap_eV": 2.082, "highest_filled_state_shares": {"Si": 0.0, "O": 0.95, "Hf": 0.05, "Gd": 0.0, "Mo": 0.0}, "lowest_empty_state_shares": {"Si": 0.0, "O": 0.25, "Hf": 0.01, "Gd": 0.02, "Mo": 0.72}, "threshold_shift_V": -0.899, "largest_force_left_eV_per_angstrom": 0.375, "dopants": {"Gd": {"effective_coordination_number": 5.67, "oxygen_bond_angstrom": 2.299, "share_of_its_oxygens_on_Si": 0.0, "share_of_its_oxygens_on_Hf": 0.75}, "Mo": {"effective_coordination_number": 4.02, "oxygen_bond_angstrom": 1.805, "share_of_its_oxygens_on_Si": 0.08, "share_of_its_oxygens_on_Hf": 0.64}}, "Si_O_Si_bridges": 46, "oxygens_on_one_Si": 4, "O_O_bonds": 0}, "structure_from_the_learned_potentials": {"cell_angstrom": [10.5, 10.5, 30.0], "elements": "Si Si O O Si O Si O O O O O Si O O O Si O O O O Si O O Si O O O O O Si O O O O O O Si O O Si O O O Si O O O O O O Si O Si O O O Si O Si Si O Si Si Si Si Si O Si O Si O O O O Hf O Hf O O Hf O O Hf Hf Hf O Hf Hf O Hf O O O O O O O O Hf Hf O O O Hf Hf O Hf O O O O O Hf O O Hf Hf O O O Hf O O O O O Hf O O O Hf Hf O O O O Hf Hf Hf O O O O Gd O O Mo O O O Mo O O Mo O O O O O Mo Gd Mo O O O Mo O O O O O O", "tags": "11101100101010010100111100111001100011101110011100100000011110100000011022212222111112112111122221212221221222112112221111211121112221221121212111111111111111111111111111111", "positions_angstrom": [[0.905, 7.358, 12.544], [10.192, 4.666, 11.226], [9.717, 7.582, 9.747], [8.092, 8.083, 7.566], [0.227, 2.896, 8.898], [7.612, 6.95, 13.214], [3.524, 4.917, 7.591], [3.116, 3.634, 6.647], [1.368, 9.414, 9.385], [4.098, 6.416, 5.099], [4.183, 3.073, 11.16], [0.769, 2.7, 5.67], [0.017, 8.936, 10.172], [2.774, 8.664, 6.069], [2.64, 6.227, 7.232], [8.31, 1.062, 11.843], [5.498, 5.743, 5.731], [0.397, 4.253, 9.808], [1.29, 6.825, 5.143], [4.812, 10.078, 5.663], [3.6, 8.394, 10.334], [4.485, 4.489, 10.401], [0.423, 5.974, 11.807], [3.31, 0.555, 10.451], [6.309, 0.128, 5.857], [5.06, 5.32, 7.238], [8.034, 8.854, 15.026], [4.07, 5.817, 11.214], [3.495, 4.504, 9.125], [6.863, 2.955, 7.301], [2.055, 2.389, 6.626], [5.186, 1.889, 9.11], [2.536, 7.384, 12.602], [10.346, 6.828, 7.485], [1.585, 2.335, 8.184], [8.13, 5.674, 8.579], [10.234, 1.889, 10.059], [6.953, 0.251, 12.262], [5.681, 0.899, 11.516], [6.619, 6.899, 5.675], [8.917, 1.016, 10.333], [9.354, 10.023, 9.973], [6.963, 6.888, 10.646], [3.594, 10.123, 8.098], [2.75, 7.057, 5.838], [8.584, 4.793, 11.0], [6.086, 4.528, 10.03], [5.171, 7.79, 12.433], [6.418, 1.572, 5.098], [9.166, 7.465, 5.244], [5.754, 3.148, 14.848], [3.431, 10.082, 6.492], [10.021, 4.987, 5.733], [7.791, 7.989, 5.958], [2.642, 0.963, 6.128], [6.151, 4.342, 5.124], [6.517, 0.387, 7.442], [3.822, 7.374, 11.61], [0.453, 8.663, 11.691], [2.969, 9.719, 9.567], [4.559, 1.589, 10.579], [9.66, 3.036, 7.653], [7.422, 5.442, 10.057], [9.029, 7.041, 8.405], [10.364, 6.546, 5.874], [6.956, 3.012, 5.667], [6.589, 1.735, 8.328], [8.534, 3.008, 5.271], [9.867, 3.431, 6.078], [7.769, 1.597, 9.389], [6.773, 7.67, 12.06], [7.341, 9.453, 5.405], [5.981, 7.446, 24.896], [8.373, 9.195, 22.888], [3.173, 0.446, 24.843], [8.437, 5.675, 20.712], [5.652, 2.196, 23.085], [9.79, 0.442, 23.374], [5.98, 0.447, 24.896], [3.124, 9.197, 22.886], [6.917, 7.302, 18.027], [10.166, 6.218, 19.245], [1.706, 3.118, 20.553], [3.549, 2.228, 20.662], [6.11, 8.969, 15.454], [7.124, 9.195, 24.473], [9.585, 7.346, 21.334], [0.461, 1.589, 19.964], [4.539, 7.446, 23.369], [2.818, 5.799, 19.76], [3.318, 9.428, 20.6], [0.146, 5.899, 16.268], [0.574, 3.151, 15.237], [5.652, 5.695, 23.084], [3.123, 2.197, 22.887], [0.731, 0.443, 24.899], [3.123, 5.699, 22.887], [7.246, 3.935, 21.167], [8.421, 3.947, 24.848], [2.21, 2.882, 17.296], [1.876, 5.693, 24.474], [5.98, 3.947, 24.898], [0.401, 9.195, 23.086], [4.445, 0.514, 21.315], [7.126, 5.695, 24.474], [1.876, 2.194, 24.474], [5.318, 9.351, 19.725], [7.125, 2.195, 24.474], [0.731, 3.944, 24.902], [3.171, 3.946, 24.842], [8.409, 2.184, 14.523], [3.233, 9.93, 18.374], [8.373, 2.197, 22.89], [8.917, 7.156, 14.751], [4.214, 7.652, 21.302], [3.173, 7.446, 24.845], [9.788, 7.444, 23.374], [4.54, 3.947, 23.37], [5.168, 6.378, 18.592], [7.831, 5.588, 18.776], [6.458, 9.291, 17.341], [4.657, 5.88, 20.487], [0.401, 5.694, 23.087], [6.937, 1.76, 16.935], [9.019, 4.975, 14.367], [9.92, 4.318, 21.191], [0.4, 2.194, 23.089], [6.742, 8.947, 20.993], [4.456, 3.977, 21.218], [10.001, 0.049, 20.952], [0.732, 7.444, 24.899], [1.877, 9.193, 24.473], [9.788, 3.944, 23.375], [1.629, 9.936, 15.977], [8.422, 7.446, 24.849], [8.422, 0.444, 24.846], [2.066, 7.662, 17.295], [10.02, 8.788, 20.049], [4.54, 0.447, 23.371], [1.07, 4.978, 20.06], [5.651, 9.197, 23.083], [6.67, 6.878, 20.882], [8.373, 5.698, 22.889], [0.997, 1.193, 18.159], [5.285, 0.523, 18.156], [2.106, 0.637, 20.657], [2.925, 1.675, 15.836], [3.217, 0.019, 15.116], [10.329, 9.163, 18.015], [5.138, 0.461, 15.763], [3.599, 2.238, 18.624], [6.64, 1.778, 15.226], [7.215, 0.439, 21.34], [7.206, 9.22, 11.846], [9.729, 3.413, 14.209], [8.46, 6.809, 16.757], [0.198, 7.482, 13.967], [8.843, 2.124, 19.759], [1.555, 8.679, 19.786], [6.629, 0.319, 13.861], [1.595, 9.278, 17.727], [3.847, 6.402, 16.838], [9.61, 5.326, 17.518], [5.878, 7.091, 16.166], [8.914, 3.893, 16.899], [8.028, 8.618, 19.463], [7.412, 2.174, 20.764], [2.996, 0.222, 13.466], [0.69, 4.054, 18.307], [6.002, 2.047, 19.688], [3.973, 8.818, 15.298], [10.316, 3.506, 12.445], [3.128, 4.477, 16.704]]}, "structure_after_r2SCAN": {"cell_angstrom": [10.5, 10.5, 30.0], "elements": "Si Si O O Si O Si O O O O O Si O O O Si O O O O Si O O Si O O O O O Si O O O O O O Si O O Si O O O Si O O O O O O Si O Si O O O Si O Si Si O Si Si Si Si Si O Si O Si O O O O Hf O Hf O O Hf O O Hf Hf Hf O Hf Hf O Hf O O O O O O O O Hf Hf O O O Hf Hf O Hf O O O O O Hf O O Hf Hf O O O Hf O O O O O Hf O O O Hf Hf O O O O Hf Hf Hf O O O O Gd O O Mo O O O Mo O O Mo O O O O O Mo Gd Mo O O O Mo O O O O O O", "tags": "11101100101010010100111100111001100011101110011100100000011110100000011022212222111112112111122221212221221222112112221111211121112221221121212111111111111111111111111111111", "positions_angstrom": [[0.875, 7.472, 12.516], [10.222, 4.752, 11.217], [9.717, 7.617, 9.73], [8.092, 8.083, 7.566], [0.236, 2.922, 8.9], [7.594, 6.977, 13.257], [3.524, 4.917, 7.591], [3.116, 3.634, 6.647], [1.358, 9.447, 9.306], [4.098, 6.416, 5.099], [4.194, 3.085, 11.16], [0.769, 2.7, 5.67], [0.014, 8.984, 10.112], [2.774, 8.664, 6.069], [2.64, 6.227, 7.232], [8.332, 1.098, 11.835], [5.498, 5.743, 5.731], [0.416, 4.287, 9.807], [1.29, 6.825, 5.143], [4.812, 10.078, 5.663], [3.566, 8.409, 10.322], [4.478, 4.511, 10.412], [0.417, 6.088, 11.765], [3.295, 0.57, 10.446], [6.309, 0.128, 5.857], [5.06, 5.32, 7.238], [7.844, 9.062, 14.875], [4.032, 5.843, 11.2], [3.502, 4.501, 9.123], [6.863, 2.955, 7.301], [2.055, 2.389, 6.626], [5.176, 1.901, 9.091], [2.505, 7.452, 12.592], [10.346, 6.828, 7.485], [1.585, 2.335, 8.184], [8.13, 5.674, 8.579], [10.234, 1.929, 10.068], [6.959, 0.328, 12.276], [5.683, 0.894, 11.47], [6.619, 6.899, 5.675], [8.921, 1.047, 10.322], [9.342, 10.061, 9.917], [7.004, 6.933, 10.685], [3.594, 10.123, 8.098], [2.75, 7.057, 5.838], [8.609, 4.826, 10.997], [6.082, 4.578, 10.057], [5.149, 7.801, 12.416], [6.418, 1.572, 5.098], [9.166, 7.465, 5.244], [5.827, 3.54, 14.294], [3.431, 10.082, 6.492], [10.021, 4.987, 5.733], [7.791, 7.989, 5.958], [2.642, 0.963, 6.128], [6.151, 4.342, 5.124], [6.517, 0.387, 7.442], [3.794, 7.398, 11.608], [0.484, 8.768, 11.623], [2.955, 9.736, 9.556], [4.55, 1.602, 10.565], [9.66, 3.036, 7.653], [7.426, 5.481, 10.076], [9.029, 7.041, 8.405], [10.364, 6.546, 5.874], [6.956, 3.012, 5.667], [6.589, 1.735, 8.328], [8.534, 3.008, 5.271], [9.867, 3.431, 6.078], [7.762, 1.623, 9.392], [6.758, 7.708, 12.107], [7.341, 9.453, 5.405], [5.888, 8.237, 24.928], [8.28, 9.986, 22.921], [3.081, 1.236, 24.876], [8.384, 6.477, 20.806], [5.559, 2.987, 23.117], [9.697, 1.233, 23.406], [5.888, 1.238, 24.929], [3.031, 9.988, 22.919], [6.808, 8.051, 18.056], [10.122, 6.941, 19.276], [1.632, 3.899, 20.65], [3.45, 2.988, 20.731], [6.015, 9.52, 15.436], [7.032, 9.986, 24.506], [9.54, 8.135, 21.37], [0.384, 2.378, 20.057], [4.446, 8.237, 23.402], [2.842, 6.511, 19.68], [3.235, 10.208, 20.608], [-0.174, 6.493, 16.244], [0.591, 3.466, 15.387], [5.559, 6.486, 23.116], [3.03, 2.988, 22.919], [0.639, 1.234, 24.932], [3.03, 6.49, 22.92], [7.147, 4.74, 21.202], [8.329, 4.738, 24.88], [2.079, 3.471, 17.318], [1.784, 6.484, 24.507], [5.888, 4.738, 24.93], [0.309, 9.986, 23.119], [4.374, 1.274, 21.341], [7.033, 6.486, 24.507], [1.784, 2.985, 24.506], [5.242, 10.125, 19.692], [7.033, 2.986, 24.507], [0.638, 4.735, 24.934], [3.079, 4.737, 24.875], [8.472, 2.434, 14.576], [3.125, 10.611, 18.401], [8.28, 2.988, 22.922], [8.85, 7.409, 14.784], [4.114, 8.442, 21.324], [3.08, 8.237, 24.878], [9.696, 8.234, 23.407], [4.447, 4.738, 23.402], [5.245, 7.022, 18.816], [7.78, 6.356, 18.884], [6.499, 10.017, 17.261], [4.65, 6.642, 20.649], [0.308, 6.485, 23.12], [6.692, 2.624, 16.741], [9.042, 5.166, 14.446], [9.861, 5.122, 21.231], [0.308, 2.985, 23.122], [6.627, 9.766, 21.025], [4.375, 4.729, 21.272], [9.919, 0.848, 21.016], [0.64, 8.235, 24.931], [1.785, 9.984, 24.506], [9.696, 4.734, 23.408], [1.548, 10.614, 16.004], [8.329, 8.237, 24.881], [8.329, 1.235, 24.879], [1.903, 8.349, 17.314], [9.916, 9.598, 20.108], [4.448, 1.238, 23.404], [1.036, 5.726, 20.07], [5.558, 9.988, 23.116], [6.607, 7.694, 21.021], [8.28, 6.489, 22.922], [0.866, 1.911, 18.256], [5.156, 1.309, 18.059], [2.029, 1.406, 20.703], [3.056, 2.213, 16.074], [3.104, 0.668, 15.074], [10.211, 9.876, 18.078], [5.11, 1.033, 15.659], [3.473, 2.949, 18.716], [6.578, 2.255, 15.056], [7.119, 1.242, 21.375], [7.187, 9.271, 11.959], [9.796, 3.644, 14.253], [8.175, 7.309, 16.771], [0.092, 7.667, 13.888], [8.802, 2.936, 19.849], [1.444, 9.438, 19.845], [6.627, 0.623, 13.844], [1.478, 9.972, 17.767], [3.63, 6.891, 17.308], [9.416, 5.964, 17.658], [5.549, 7.82, 16.392], [8.81, 4.427, 17.246], [7.934, 9.385, 19.535], [7.317, 2.974, 20.779], [2.7, 1.093, 13.496], [0.662, 4.782, 18.378], [5.993, 2.812, 19.608], [3.918, 9.54, 14.96], [10.39, 3.662, 12.489], [3.014, 5.02, 16.693]]}, "run_times": ["melt and quench of 2 cells with the learned potential PET-MAD, 64 runs (173 atoms): 2,677 to 6,083 s each on 4 vCPUs (AMD EPYC, Intel Xeon).", "r²SCAN relaxation in VASP, 128 runs (173 atoms): 1,698 to 10,120 s each on 16 vCPUs (AMD EPYC, Intel Xeon).", "HSE06 single point in VASP, 4 runs (173 atoms): 1,449 to 2,208 s each on 16 vCPUs (AMD EPYC, Intel Xeon)."]}